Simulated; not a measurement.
{"formula": "Cs2PdCl2F2", "space_group": "Cmmm", "property": "relaxed structure and formation energy", "method": {"name": "r²SCAN+rVV10", "program": "dft"}, "notes": ["A learned potential took the relaxation's first steps, and DFT finished it. No distortion of lower symmetry was looked for, except any that an order of spins or orbitals brings, so the crystal may be unstable against one.", "The hull is built from a list of measured and predicted phases of these elements, in the same method. Most of those were relaxed by a learned potential and then loosely by DFT, which in a few left the potential's cell as it was.", "In our tests the cohesive energies of 22 transition metals missed by 0.4 eV per atom on average, and a compound carries its elements' errors in proportion.", "Our list of phases has no other structure of this formula, so none was compared.", "In our tests on compounds of Rh, Ir, Pd, Pt or Au with oxygen or a halogen, the gap in r²SCAN+rVV10 was typically 30 to 50% narrower than HSE06's, which may itself be too wide."], "structure": {"cell": {"a": 8.235, "b": 11.011, "c": 4.189}, "sites": [["Cs", "4e", 0.25, 0.25, 0], ["Pd", "2c", 0.5, 0, 0.5], ["Cl", "4h", 0.2191, 0, 0.5], ["F", "4j", 0, 0.3203, 0.5]], "relaxed_in": "r²SCAN+rVV10", "before_relaxation": {"source": "a calculated one, made by putting other elements into a structure from the Materials Project or the Crystallography Open Database and relaxing it with the learned potential PET-OMat", "space_group": "Cmmm", "cell": {"a": 8.75, "b": 11.125, "c": 4.412}, "sites": [["Cs", "4e", 0.25, 0.25, 0], ["Pd", "2c", 0.5, 0, 0.5], ["Cl", "4h", 0.235, 0, 0.5], ["F", "4j", 0, 0.3201, 0.5]]}}, "values": {"formation_energy_eV_per_atom": -2.054, "energy_above_hull_meV_per_atom": 2, "cohesive_energy_eV_per_atom": 3.54, "band_gap_eV": 1.98, "gap_is_direct": false, "least_direct_gap_eV": 2.01, "density_g_per_cm3": 4.21, "volume_Å3_per_atom": 27.13, "magnetic_order": "none", "dimensions_of_bonding": 3, "is_polar": false, "nearest_neighbours_Å": {"Pd–F": 1.98, "Pd–Cl": 2.31, "Cs–F": 3.04}, "neighbours": {"Cs": "4 F at 3.04 Å and 4 Cl at 3.47 Å [distorted CsF₄Cl₄ cube]", "Pd": "2 F at 1.98 Å (180° apart) and 2 Cl at 2.31 Å [PdF₂Cl₂ square]", "Cl": "1 Pd at 2.31 Å and 4 Cs at 3.47 Å", "F": "1 Pd at 1.98 Å and 4 Cs at 3.04 Å"}, "lowest_mixture_of_other_formulas": [{"formula": "Cs2PdClF3", "space_group": "Amm2", "share_of_atoms": 0.667, "formation_energy_eV_per_atom": -2.235, "structure_is_from": "our own calculations"}, {"formula": "CsPdCl3", "space_group": "Pm-3m", "share_of_atoms": 0.238, "formation_energy_eV_per_atom": -1.44, "structure_is_from": "the Materials Project"}, {"formula": "CsCl", "space_group": "Pm-3m", "share_of_atoms": 0.095, "formation_energy_eV_per_atom": -2.341, "structure_is_from": "the Materials Project"}], "energy_above_that_mixture_meV_per_atom": 2}, "notes_on_the_results": {"notes": ["The formation energy is relative to bcc Cs, fcc Pd (ferromagnetic in r²SCAN+rVV10, unlike the real metal; the moments lower that metal by about 10 meV per Pd atom), Cl₂ molecules and F₂ molecules.", "The relaxed crystal is itself among the listed phases, one from OQMD.", "No moments survive from a start with parallel spins.", "The band gap is indirect, from the zone-boundary point k = (0, 1, 0) to the zone-boundary point k = (0, 1, 0.5). The least direct gap lies at the zone-boundary point k = (0, 1, 0). Here k is in the reciprocal axes of the conventional cell."], "on_the_method": {"known_error": "On compounds with a large volume per atom in our tests, it missed measured formation enthalpies by 0.06 eV per atom and volumes by 1.7% on average. Its competing phases and elements may have used any of our builds. Put on one zero, their energies agreed within 0.13 meV per atom in nine of ten, but about one magnetic run in fifty ended in another state."}}, "run_times": {"relaxation_and_ground_state": ["The learned potential PET-MAD, first guess at the structure, which DFT may not use (7 atoms): 20 s on 4 vCPUs (Intel Xeon).", "r²SCAN+rVV10 single point, 2 runs (7 atoms): 18 s (54 k-points, spin-polarised) and 19 s (224 k-points) on 4 vCPUs (Intel Xeon).", "r²SCAN+rVV10 relaxation (7 atoms, 54 k-points, 6 steps): 22 s on 4 vCPUs (Intel Xeon).", "r²SCAN+rVV10 single point with band energies, 3 runs (7 atoms, 54 k-points): from 10 s (bands at 11 k-points) to 20 s (bands at 77 k-points) on 4 vCPUs (Intel Xeon), summing to 41 s.", "Together these used 8.0 vCPU-minutes."]}}